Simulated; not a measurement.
{"property": "adsorption energy", "adsorbate": "Hf(NMe2)4", "adsorbate_name": "tetrakis(dimethylamido)hafnium", "adsorbate_formula": "C8H24HfN4", "surface": "bare Au(111)", "series": ["Adsorption of Hf(NMe2)4 on the close-packed faces of bare metals, changing the metal"], "definition": "The energy of the slab with one adsorbate, less those of the relaxed clean slab and the free adsorbate, so that a negative one means binding. It has no zero-point, thermal or spin–orbit term.", "method": "Plane-wave PAW DFT, with a dipole correction and Gaussian smearing of 0.2 eV, extrapolated to none. r²SCAN+rVV10 relaxed the slabs at a cutoff of 570 eV with a shifted 2×2 mesh, and their energies are single points with a shifted 4×4 mesh. rev-vdW-DF2 and vdW-DF2 each relaxed the lowest structure and its references again, with no search of its own (so a looser form may be lower in it) and with the slab scaled to its own lattice, at 510 eV (570 for vdW-DF2). The free adsorbate is in a box, at Γ with 0.01 eV of smearing, relaxed from a conformer that the learned potential OrbMol chose. The DFT code's cutoffs are the middle of a smooth edge, and its single points have its search for lower electronic states. The slab's runs have no spin.", "slab": "The slab was cut from the bulk crystal, with 4 atomic layers. The lowest 2 are held at the bulk's places. Its cell has 64 Au, and one adsorbate on one side, which is 0.86 per nm².", "search": "The learned potential PET-MAD with D3 and another learned potential proposed poses from 240 starts and 48 further moves. DFT took a few steps in 10 trials, and went on to relax 4. The search was for the whole molecule, and didn't look for its reactions, whose products may lie much lower. Starts were put in contact, so a barrier may lie between the gas and a structure here.", "known_errors": "Against 16 measured energies of NH₃ and small organic molecules on Cu, Ag, Au and Pt, r²SCAN+rVV10 failed our check. It missed them by 0.22 eV on average (31% of their mean), always binding too strongly, and changes between like cases by 0.22 eV (42%). The other methods' errors in the energies were 11% in rev-vdW-DF2, 34% in vdW-DF2 and 55% in RPBE (4 cases). None of those adsorbates had Hf. Against the RPA on its own structures, on Cu, Ru, Mo and TiN, r²SCAN+rVV10 bound molecules more strongly by 0.42 eV on average (44%, in 38 cases), and atoms and radicals by 0.45 eV (12%, in 17). rev-vdW-DF2 did so by 21% and 13%. In 70 random cases, two searches that were at least as thorough as this one differed by over 0.05 eV in five (by up to 1.2 eV, or about 50%), and in a sixth only one of them found a minimum with the molecule whole. So a lower structure is missed in a few per cent or more. In 25 cases, 1.3 to 2 times the area moved the energy by 0.02 eV on average (1%), and 0.19 at most. On ten metallic faces two more held layers moved CO's and O's energies by 0.06 eV on average (2%), and by 0.13 at most.", "notes": ["The slab lacks the real face's herringbone reconstruction."], "adsorption_energy_eV": {"r²SCAN+rVV10": -2.01, "rev-vdW-DF2": -1.55, "vdW-DF2": -1.04}, "agreement": "The 3 functionals agree on the sign. They span 0.97 eV, or 48% of r²SCAN+rVV10's value.", "log10_of_the_desorption_rate_per_s": {"about": "Only an estimate, which takes the binding energy for the barrier. Its prefactor of 1e16 per second is assumed, and could be off by two or three powers of ten. Each 0.1 eV of error in the energy is about another, and r²SCAN+rVV10 mostly binds too strongly, so the true rate is probably higher, and may lie outside the range. A reaction may come first.", "150 °C": {"r²SCAN+rVV10": -8, "range_over_the_functionals": [-8, 4]}, "300 °C": {"r²SCAN+rVV10": -2, "range_over_the_functionals": [-2, 7]}}, "in_r²SCAN+rVV10": {"geometry": {"about": "A bond here is a distance within 0.4 Å of the sum of two covalent radii, or 0.3 Å with H.", "binding": "Its Hf is bonded to 1 Au of the surface; 2 of its N are each bonded to 1 Au of the surface.", "bonds_to_the_surface": {"adsorbate Hf (which had bonds to 4 N) to surface Au": {"ang": [3.16], "bond_index_ICOBI": [0.14]}, "adsorbate N (which had bonds to 2 C and 1 Hf) to surface Au": {"ang": [2.46, 2.47], "bond_index_ICOBI": [0.15, 0.15]}}, "height_of_its_lowest_N_over_the_outermost_Au_ang": 2.59, "its_most_changed_bonds_free_and_adsorbed_ang": {"Hf–N": [[2.035, 2.113], [2.034, 2.105], [2.034, 2.052], [2.034, 2.051]], "C–N": [[1.445, 1.461], [1.445, 1.457], [1.449, 1.461], [1.449, 1.46]]}, "largest_move_in_the_slab_but_for_H_ang": {"Au": 0.16}, "shortest_distance_to_its_periodic_images_ang": 3.85}, "parts_of_the_energy_eV": {"straining_the_slab": 0.15, "straining_the_adsorbate": 0.95, "between_its_periodic_images_without_the_slab": -0.03, "joining_the_two_in_those_shapes": -3.08}, "rVV10's_term_within_the_whole_eV": -1.29, "bader_charges_e": {"net_on_the_adsorbate's_atoms": 0.42, "at_its_closest_bonds_before_and_after": {"adsorbate Hf (which had bonds to 4 N)": [2.4, 2.38], "adsorbate N (which had bonds to 2 C and 1 Hf)": [-1.27, -1.17], "surface Au": [-0.03, -0.1]}}, "dipole_of_the_free_adsorbate_debye": 0.01, "work_function_clean_and_covered_eV": [5.26, 3.74], "d_band_centre_of_the_clean_site_from_the_fermi_level_eV": {"Au": -3.66}, "structure": {"about": "In Å, from the slab's nearest atom, with z along the outward normal.", "cell_ang": [[11.597, 0.0, 0.0], [-5.799, 10.044, 0.0], [0.0, 0.0, 31.0]], "adsorbate": ["Hf -1.50 -0.95 2.69", "C -1.58 0.44 5.42", "N -1.53 -0.84 4.74", "C -1.54 -1.91 5.72", "H -2.48 0.52 6.04", "H -0.72 0.58 6.08", "H -1.59 1.27 4.71", "H -0.67 -1.84 6.40", "H -1.52 -2.88 5.25", "H -2.44 -1.85 6.35", "C -3.51 1.54 2.80", "N -3.27 0.15 2.45", "C -4.42 -0.64 2.88", "H -3.67 1.64 3.89", "H -2.68 2.18 2.50", "H -4.41 1.92 2.30", "H -4.32 -1.69 2.58", "H -5.35 -0.29 2.39", "H -4.55 -0.59 3.97", "C 0.31 1.51 2.83", "N 0.32 0.10 2.43", "C 1.60 -0.48 2.82", "H -0.64 1.99 2.59", "H 1.09 2.07 2.29", "H 0.51 1.61 3.91", "H 1.74 -1.46 2.38", "H 2.43 0.15 2.47", "H 1.67 -0.56 3.92", "C -0.24 -3.66 3.00", "N -1.51 -3.00 2.74", "C -2.60 -3.94 2.93", "H 0.60 -2.96 2.93", "H -0.23 -4.10 4.01", "H -0.05 -4.47 2.28", "H -3.56 -3.51 2.63", "H -2.45 -4.84 2.31", "H -2.66 -4.26 3.98"], "nearest_atoms_of_the_slab": ["Au 0.00 0.00 0.00", "Au -2.97 0.01 0.00", "Au -0.02 -5.04 -0.20", "Au 1.44 2.54 -0.21", "Au -2.93 -5.04 -0.21", "Au -4.40 2.54 -0.22", "Au -5.86 0.00 -0.21", "Au 2.90 0.00 -0.22", "Au 1.45 -2.54 -0.19", "Au -1.48 -2.52 -0.06", "Au -4.41 -2.54 -0.18", "Au -1.48 2.55 -0.18", "Au 4.32 -2.52 -0.15", "Au -1.47 -7.53 -0.16", "Au 2.88 -5.02 -0.15"]}}, "as_the_other_functionals_relaxed_it": {"rev-vdW-DF2": {"lattice_longer_by_percent": 0.8, "binding": "Its Hf is bonded to 1 Au of the surface.", "bond_from_its_Hf_to_Au_ang": 3.21}, "vdW-DF2": {"lattice_longer_by_percent": 6.2, "binding": "Its Hf is near enough to the surface's Au for a long or partial bond.", "distance_from_its_Hf_to_Au_ang": 3.7}}, "orbital_levels_from_the_vacuum_eV": {"about": "An empty level within 1.2 eV of the vacuum is left out.", "r²SCAN+rVV10": {"free_adsorbate": {"highest_filled": -4.74}}}, "runs_below": "They are those on the slab with its adsorbate, and any that ran out of memory. The references' had like inputs, and are left out with their warnings. The first steps were stopped after six on purpose, which the DFT code can call a failure.", "run_times": ["run in the DFT code that needed more memory: 73 s on 8 vCPUs (AMD EPYC).", "relaxations with a learned potential, and not DFT (101 atoms): 16 s on one shared H100.", "search for poses with the learned potential PET-MAD-S 1.6.0 and D3 (101 atoms): 1,531 s on 16 vCPUs (AMD EPYC).", "r²SCAN+rVV10 first steps from several poses in the DFT code, 3 runs (101 atoms): 1,414 to 3,351 s each on 8 vCPUs (Intel Xeon).", "r²SCAN+rVV10 relaxation, 4 runs (101 atoms): 430 to 855 s each on 8 vCPUs (AMD EPYC, Intel Xeon).", "run in the DFT code that needed more memory: 668 s on 16 vCPUs (AMD EPYC).", "r²SCAN+rVV10 single point (101 atoms): 517 s on 32 vCPUs (AMD EPYC).", "rev-vdW-DF2 relaxation (101 atoms): 392 s on 8 vCPUs (AMD EPYC).", "rev-vdW-DF2 single point (101 atoms): 349 s on 16 vCPUs (Intel Xeon).", "vdW-DF2 relaxation (101 atoms): 646 s on 8 vCPUs (AMD EPYC).", "vdW-DF2 single point (101 atoms): 89 s on 32 vCPUs (AMD EPYC)."]}